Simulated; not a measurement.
{"material": "Hf0.5Zr0.5O2 with Si on 6.25% of the cation sites, as a (111) film at -3% biaxial strain", "wanted": "its permittivity, stiffness and piezoelectric constants", "series": ["Hf0.5Zr0.5O2 with 2 Si on cation sites, in a cell of 32 formula units, as a (111) film: the strain changes", "Fluorite oxides with 2 Si on cation sites, in a cell of 32 formula units, as a (111) film at -3% strain: the host changes", "Hf0.5Zr0.5O2 with 2 X on cation sites, in a cell of 32 formula units, as a (111) film at -3% strain: the element X changes"], "method": "Plane-wave PAW DFT in our DFT code, at 0 K, in a neutral periodic cell of 32 formula units, Hf15Zr15Si2O64, with a smooth cutoff centred at 570 eV (510 in HSE06). Structures were searched with the learned potential PET-MAD, and relaxed on the forces of r²SCAN+rVV10. The cations are in one fixed quasi-random arrangement. The search for the tetragonal phase leans against forms in which Hf and Zr lose their eighth bond, so such a form can lie lower. The film is a bulk cell with no surfaces, whose plane is held at this strain from the same composition's stress-free polar phase (positive is tensile). It can stretch and shear out of that plane. The other phases are clamped to that plane, each in the lowest of the orientations that fit it best. One that wasn't found may last in an orientation that fits less well. Values in r²SCAN, PBEsol and LDA are each relaxed again in that functional, on its own lattice. Gaps are between the last filled and the first empty level on four k-points that include Γ, after a search for lower electronic states, and HSE06's are on the r²SCAN+rVV10 structures. Optical permittivities and Born charges are by perturbation theory, on k-points that our DFT code refines. The ions' harmonic response, the stiffness and the Berry phases are by finite differences on the k-point (¼, ¼, ¼).", "definitions": "Permittivities are relative and at fixed strain, stiffnesses are at fixed field, and piezoelectric constants are the proper ones. All are those of one domain, with no part from moving walls, hopping defects or a change of phase. Axes 1, 2 and 3 are x, y and z, which lie along or near each cell's a, b and c. In the polar phase a is the long axis, and c points along the polarisation as counted from the fluorite structure. The tetragonal phase has a cell like the fluorite's, and its fourfold axis is that of its largest shift, which is usually a. d33f is along the normal of the film, with the plane across it clamped. A mean is a third of the trace. Stiffnesses are the slopes of the stress in the strained state, and C13 is that of σ3. The effective polar frequency is that at which one vibration with all the Born charges' strength would give the ions' part of the permittivity. The shifts are means along axis 3, for a field or a strain along it, and linearity is tested only there. Coordinations are Hoppe's effective ones.", "known_errors": ["Mean errors of r²SCAN+rVV10 against measurements at room temperature, with marks that were set beforehand: monoclinic and polar fluorites' static permittivity, 17% on 4 values (mark 25%); bulk yttria-stabilised zirconia's static permittivity, 21% on 4 values (mark 20%) and 44% on 1 change with doping, which misses; doped tetragonal and cubic films' static permittivity, 41% on 6 values (mark 25%), which misses; yttria-stabilised zirconia's optical permittivity, 9% on 1 value (mark 10%).", "For HfO2 and its alloys alone, the sizes were off by these amounts: static permittivity −31 to +145% (8 values).", "For ZrO2 and its alloys alone, the sizes were off by these amounts: static permittivity −11 to +27% (6 values); optical permittivity +9% (1 value).", "Laboratories differ by up to about half on these permittivities. Stiffnesses, piezoelectric constants, strained films and uncompensated vacancies weren't checked against measurements.", "Against denser k-meshes, in one or two doped cells, the semilocal permittivities, stiffnesses and e33 moved by 0.2% at most, and the shears' e by under 2%, but the one k-point splits tetragonal HfO2's two equal principal values by up to 6%.", "In 16 polar cells VASP, along our DFT code's patterns of shifts, differed on average by 2.9% in the ions' part of ε33, 3.7% in e33 and 0.6% in C33.", "In 3 doped hafnias, the standard deviation between two or three quasi-random arrangements was 0 to 2% in the monoclinic phase's mean static permittivity, 1 to 5% in the polar one's, 18 to 39% in the tetragonal one's and 7 to 43% in e33.", "In 5 doped zirconias, the standard deviation between two or three quasi-random arrangements was 0 to 1% in the monoclinic phase's mean static permittivity, 1 to 10% in the polar one's, 2 to 7% in the tetragonal one's and 3 to 32% in e33."], "doubts": ["Some of these results are doubtful; see the notes after them."], "phases": {"polar orthorhombic (Pca2₁)": {"not_found": "It relaxed to a structure nearer to the tetragonal phase. It ended 0.30 Å rms from the pure tetragonal phase, with 0 atoms over 0.7 Å from its sites, and 16% of the way to the polar phase."}, "tetragonal (P4₂/nmc)": {"orientation": "It has its fourfold axis at about 55° to the film's normal.", "mean_static_permittivity": {"r²SCAN+rVV10": 23.7, "r²SCAN": 25.0, "PBEsol": 24.4, "LDA": 23.5}, "static_permittivity_normal_to_the_film": {"r²SCAN+rVV10": 21.4, "r²SCAN": 20.8, "PBEsol": 21.9, "LDA": 23.3}, "static_permittivity's_principal_values": {"r²SCAN+rVV10": [18.3, 21.9, 31.1], "r²SCAN": [18.7, 21.2, 35.2], "PBEsol": [19.3, 22.3, 31.4], "LDA": [18.4, 23.8, 28.4]}, "mean_optical_permittivity": {"r²SCAN+rVV10": 4.74, "r²SCAN": 4.71, "PBEsol": 5.14, "LDA": 5.16}, "gap_eV": {"r²SCAN+rVV10": 4.62, "r²SCAN": 4.6, "PBEsol": 4.1, "LDA": 4.13, "HSE06": 5.79}, "lattice_constants_A": {"r²SCAN+rVV10": [5.093, 5.042, 5.221], "r²SCAN": [5.111, 5.056, 5.249], "PBEsol": [5.091, 5.04, 5.221], "LDA": [5.042, 4.998, 5.155]}, "share_of_Hf_and_Zr_with_eight_bonds_of_those_that_vacancies_allow": {"r²SCAN+rVV10": 0.23, "r²SCAN": 0.17, "PBEsol": 0.17, "LDA": 0.33}, "what_explains_them_in_r²SCAN+rVV10": {"angles_deg": [84.5, 86.9, 88.6], "volume_per_cation_site_A3": 33.31, "density_g_per_cm3": 7.986, "by_element": {"Si": {"coordination": 4.0, "bond_A": 1.667, "bader_charge_e": 3.31, "mean_born_charge_e": 3.92, "shift_against_O_pm_per_MV_per_cm": 0.27}, "Hf": {"coordination": 6.3, "bond_A": 2.111, "bader_charge_e": 2.73, "mean_born_charge_e": 5.2, "shift_against_O_pm_per_MV_per_cm": 0.56}, "Zr": {"coordination": 6.7, "bond_A": 2.14, "bader_charge_e": 2.69, "mean_born_charge_e": 5.25, "shift_against_O_pm_per_MV_per_cm": 0.54}, "O": {"coordination": 3.0, "bond_A": 2.068, "bader_charge_e": -1.37, "mean_born_charge_e": -2.57}}, "mean_stress_in_the_plane_GPa": -2.0, "anions'_mean_tetragonal_shift_along_a_b_c_A": [0.01, 0.05, 0.34], "effective_polar_frequency_per_cm": 297, "ions'_part_of_the_permittivity_33": {"linear": 14.0, "between fields of ±1 MV/cm": 14.0}}}, "monoclinic (P2₁/c)": {"orientation": "It has its long axis (when stress-free) at about 55° to the film's normal, its twofold axis at about 55° to the film's normal and the normal within its acute angle.", "mean_static_permittivity": {"r²SCAN+rVV10": 21.5, "r²SCAN": 21.2, "PBEsol": 21.8}, "static_permittivity_normal_to_the_film": {"r²SCAN+rVV10": 19.5, "r²SCAN": 19.6, "PBEsol": 20.1}, "static_permittivity's_principal_values": {"r²SCAN+rVV10": [15.8, 20.7, 28.1], "r²SCAN": [15.8, 20.9, 26.9], "PBEsol": [16.6, 21.1, 27.7]}, "mean_optical_permittivity": {"r²SCAN+rVV10": 4.66, "r²SCAN": 4.63, "PBEsol": 5.05}, "gap_eV": {"r²SCAN+rVV10": 4.57, "r²SCAN": 4.54, "PBEsol": 4.04, "HSE06": 5.72}, "lattice_constants_A": {"r²SCAN+rVV10": [5.006, 5.128, 5.336], "r²SCAN": [5.019, 5.144, 5.361], "PBEsol": [5.003, 5.125, 5.334]}, "no_value": {"LDA": "It distorted past our own limits for counting it as that phase. It ended 0.32 Å rms from the pure monoclinic phase, with 0 atoms over 0.7 Å from its sites, and 46% of the way to the tetragonal phase."}, "what_explains_them_in_r²SCAN+rVV10": {"angles_deg": [82.5, 86.5, 88.6], "volume_per_cation_site_A3": 33.89, "density_g_per_cm3": 7.849, "by_element": {"Si": {"coordination": 4.9, "bond_A": 1.736, "bader_charge_e": 3.31, "mean_born_charge_e": 4.14, "shift_against_O_pm_per_MV_per_cm": 0.32}, "Hf": {"coordination": 6.3, "bond_A": 2.105, "bader_charge_e": 2.72, "mean_born_charge_e": 5.17, "shift_against_O_pm_per_MV_per_cm": 0.44}, "Zr": {"coordination": 6.3, "bond_A": 2.116, "bader_charge_e": 2.68, "mean_born_charge_e": 5.25, "shift_against_O_pm_per_MV_per_cm": 0.51}, "O": {"coordination": 3.0, "bond_A": 2.068, "bader_charge_e": -1.37, "mean_born_charge_e": -2.57}}, "mean_stress_in_the_plane_GPa": -4.0, "effective_polar_frequency_per_cm": 317, "ions'_part_of_the_permittivity_33": {"linear": 11.9, "between fields of ±1 MV/cm": 11.9}}}}, "changes": {"from": "Hf0.5Zr0.5O2 with Si on 6.25% of the cation sites, as a (111) film at 0% biaxial strain", "the tetragonal phase's static permittivity normal to the film, with its fourfold axis at about 55° to the film's normal": {"r²SCAN+rVV10": -13.8, "r²SCAN": -16.2, "PBEsol": -13.8, "LDA": -10.1, "methods_agree_on_the_sign": "yes", "note": "In at least one method the other case's tetragonal cell is far from its pure phase."}}, "r²SCAN+rVV10_structure_of_the_tetragonal_phase": {"cell_A": [[10.16, 0.318, 0.654], [-0.111, 10.062, 0.654], [-0.111, 0.318, 10.436]], "fractional_positions": {"Si": "0.9773 0.9946 0.9995; 0.5238 0.2537 0.2509", "Hf": "0.9990 0.4868 0.9932; 0.2322 0.7580 0.0161; 0.5010 0.4869 0.9883; 0.7395 0.2430 0.9911; 0.2702 0.4896 0.2352; 0.7564 0.4848 0.2304; 0.2335 0.2600 0.5218; 0.2360 0.7404 0.4900; 0.5091 0.9933 0.4985; 0.4706 0.4897 0.4932; 0.7321 0.2498 0.5105; 0.0266 0.7602 0.7605; 0.2666 0.9887 0.7289; 0.2618 0.5088 0.7624; 0.7668 0.9985 0.7394", "Zr": "0.2259 0.2251 0.9884; 0.4774 0.9877 0.9931; 0.7481 0.7582 0.0186; 0.0239 0.2607 0.2589; 0.9979 0.7579 0.2614; 0.2740 0.0224 0.2625; 0.5014 0.7573 0.2564; 0.7601 0.0048 0.2592; 0.0001 0.9920 0.4899; 0.9685 0.4913 0.4893; 0.7319 0.7280 0.4911; 0.9892 0.2536 0.7508; 0.4987 0.2551 0.7598; 0.5295 0.7572 0.7627; 0.7662 0.5204 0.7611", "O": "0.1334 0.1334 0.1575; 0.1525 0.3853 0.1026; 0.1372 0.6429 0.1711; 0.0735 0.8873 0.0845; 0.3665 0.1151 0.0933; 0.4278 0.3606 0.1650; 0.3708 0.6072 0.0832; 0.3464 0.8642 0.1485; 0.6376 0.1664 0.1716; 0.6660 0.4089 0.0758; 0.6307 0.6389 0.1585; 0.6057 0.8901 0.1098; 0.8624 0.0829 0.0763; 0.8947 0.3547 0.1392; 0.8794 0.6070 0.0981; 0.8350 0.8402 0.1733; 0.1526 0.1331 0.4055; 0.1133 0.3977 0.3535; 0.0887 0.6460 0.4224; 0.1264 0.8869 0.3416; 0.4330 0.1352 0.3305; 0.3508 0.3818 0.4011; 0.3522 0.6321 0.3403; 0.3750 0.8846 0.4001; 0.6702 0.0970 0.4215; 0.6095 0.3498 0.3368; 0.6013 0.6160 0.4008; 0.6200 0.8692 0.3590; 0.9122 0.1038 0.3273; 0.8589 0.3633 0.3867; 0.8540 0.6156 0.3486; 0.8747 0.8664 0.4098; 0.1292 0.1304 0.6684; 0.0945 0.3776 0.6031; 0.1342 0.6346 0.6640; 0.1510 0.8869 0.5942; 0.3725 0.1187 0.5819; 0.3475 0.3625 0.6576; 0.3627 0.6148 0.5902; 0.4052 0.8716 0.6475; 0.6194 0.1199 0.6648; 0.5904 0.3623 0.5910; 0.6253 0.6209 0.6508; 0.6528 0.8746 0.6083; 0.8812 0.1292 0.5861; 0.8445 0.3749 0.6416; 0.8727 0.6274 0.6027; 0.9079 0.8854 0.6586; 0.0686 0.1122 0.9196; 0.1231 0.3648 0.8524; 0.1452 0.6150 0.9144; 0.1519 0.8646 0.8493; 0.3472 0.1156 0.8453; 0.3727 0.3611 0.9100; 0.4083 0.6026 0.8319; 0.3882 0.8515 0.8980; 0.5879 0.1445 0.9234; 0.6235 0.3811 0.8411; 0.6414 0.6301 0.9050; 0.6429 0.8832 0.8626; 0.8278 0.1515 0.8297; 0.8778 0.3794 0.8919; 0.8939 0.6347 0.8553; 0.8940 0.8990 0.9114"}}, "notes_on_the_results": {"doubts": ["In every method the tetragonal cell has distorted with the cell's own period, and only 17 to 33% of the Hf and Zr that could have eight bonds keep them. That can halve its permittivity.", "In every method the monoclinic cell lies 38 to 43% of the way from the pure phase to the tetragonal phase, so its permittivity can be far from an undistorted one's."]}, "run_times": ["one phase's search with PET-MAD, and its r²SCAN+rVV10 relaxations in our DFT code, 3 runs (96 atoms): 593 to 823 s each on 4 vCPUs (AMD EPYC).", "one phase's search with PET-MAD, and its r²SCAN+rVV10 relaxations in our DFT code, 3 runs (96 atoms): 344 to 672 s each on 8 vCPUs (AMD EPYC).", "one phase's r²SCAN+rVV10 relaxations in our DFT code as a clamped film, with starts and steps from PET-MAD, 3 runs (96 atoms): 601 to 1,291 s each on 8 vCPUs (Intel Xeon).", "r²SCAN+rVV10 relaxations and responses to fields and strains, for 2 phases, in our DFT code (96 atoms): 5,549 s on 16 vCPUs (Intel Xeon).", "the phases relaxed again in r²SCAN, in our DFT code, with steps from PET-MAD (96 atoms): 259 s on 8 vCPUs (AMD EPYC).", "r²SCAN relaxations and responses to fields and strains, for 2 phases, in our DFT code (96 atoms): 882 s on 16 vCPUs (Intel Xeon).", "the phases relaxed again in PBEsol, in our DFT code, with steps from PET-MAD (96 atoms): 180 s on 8 vCPUs (Intel Xeon).", "PBEsol relaxations and responses to fields and strains, for 2 phases, in our DFT code (96 atoms): 507 s on 16 vCPUs (AMD EPYC).", "the phases relaxed again in LDA, in our DFT code, with steps from PET-MAD (96 atoms): 268 s on 8 vCPUs (AMD EPYC).", "LDA relaxations and responses to fields and strains, for 1 phase, in our DFT code (96 atoms): 216 s on 16 vCPUs (AMD EPYC).", "HSE06 single points in our DFT code, with a search for lower electronic states (96 atoms): 610 s on 16 vCPUs (Intel Xeon)."]}